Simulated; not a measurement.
{"material": "amorphous Hf₄₃La₃₈Al₁₉ oxynitride with 26% N", "family": "amorphous high-κ oxides", "design": {"base": "Hf", "second": "La", "second_percent": 38, "third": "Al", "third_percent": 19, "fourth": null, "fourth_percent": 0, "nitrogen": 26}, "nominal_atomic_percent": {"Al": 7.55, "Hf": 17.08, "La": 15.09, "N": 15.67, "O": 44.61}, "method": "One cell of this glass, which learned potentials quenched from the melt and DFT then relaxed. One cell's values scatter about the glass's. Springs kept the hot anions from pairing. So fast a quench leaves more disorder than a real glass has, and the composition may really crystallise or unmix. VASP then calculated the cells in r²SCAN+rVV10 at one k-point, without spin. A cell counts as relaxed if no force is over 0.15 eV/Å. A learned potential proposes how the ions follow a strain or a field, and directions in which it slides are pinned. That can leave one cell's modulus a fifth too high. The moduli are Voigt's averages, an upper bound. Neighbours are counted within 1.32 times the cation's usual distance to its three nearest anions, and their means are over the cations. The mean bond length averages each kind of bond's median. The formation energy is from the elements' crystals and molecules, whose runs had their own cutoff and k-meshes, with no correction. The electrons' responses are plain r²SCAN's. The spectrum is of independent electrons on a finer mesh, with the empty bands raised by HSE06's shift. Tauc's line is fitted where α is 30,000 to 200,000 per cm, and no gap is given where it ends well below the cells' lowest transitions. The index is at 633 nm, from ε∞ in a finite field, with that spectrum's dispersion.", "check_against_measurements": {"summary": "Against measurements on dense films and bulk glasses of oxides and oxynitrides, this method's mean error, and its root-mean-square error in a change, were: density 1% low and 5% (45 cases); Young's modulus 18% low and 21% (29 cases); index 1% high and 3% (34 cases); dielectric constant κ 3% low and 37% (76 cases); Tauc gap 13% low and 23% (31 cases, and 1 with no value). Over amorphous materials of all sorts, they were 1% high and 2% for 50 bond lengths, and 1% high and 13% for 53 coordination numbers. No formation energy or thermal conductivity was compared.", "properties": {"density": {"bar": "met", "least_change_taken_as_resolved": "12%"}, "Young's modulus": {"bar": "missed, with an error in a change of 21% (23% among films), against a bar of 11% and 64% for predicting no change", "least_change_taken_as_resolved": "26%"}, "refractive index": {"bar": "missed, with an error in a change of 4.1% among films, against a bar of 3.5% and 19% for predicting no change", "least_change_taken_as_resolved": "7%"}, "dielectric constant κ": {"bar": "missed, with an error in a change of 37% (45% among films), against a bar of 15% and 90% for predicting no change", "least_change_taken_as_resolved": "57%"}, "Tauc gap": {"bar": "missed, with an error in a change of 23%, against a bar of 9% and 39% for predicting no change", "least_change_taken_as_resolved": "26%"}, "mean bond length": {"bar": "missed, with an error in a change of 2.7% among films, against a bar of 2% and 22% for predicting no change", "least_change_taken_as_resolved": "4%"}, "mean coordination number": {"bar": "missed, with an error in a change of 13% (15% among films), against a bar of 10% and 69% for predicting no change", "least_change_taken_as_resolved": "17%"}}}, "known_limit": "In the comparison with measurements, five of nine films with much La or Zr had a calculated κ of 1.6 to 1.8 times the measured one, though two of LaLuO₃ had a third too little. So a rise in κ that comes from adding either may not be real.", "atoms_in_the_cell": {"Al": 7, "Hf": 18, "La": 15, "N": 16, "O": 45}, "density_g_per_cm3": 7.291, "youngs_modulus_gpa": 102.086, "mean_coordination": 5.625, "mean_bond_length_angstrom": 2.242, "formation_energy_ev_per_atom": -3.097, "bulk_modulus_gpa": 85.866, "shear_modulus_gpa": 39.208, "failures": [], "structure_from_the_learned_potential": {"cubic_cell_side_angstrom": 11.366, "positions_angstrom": {"Al": [[9.426, 5.529, 2.512], [5.243, 9.532, 9.778], [3.307, 10.824, 11.324], [5.657, 7.556, 7.149], [7.37, 7.922, 1.452], [10.507, 4.453, 5.152], [4.293, 3.437, 2.47]], "Hf": [[1.916, 3.29, 8.155], [5.561, 9.623, 5.242], [1.038, 6.896, 3.517], [8.483, 8.954, 7.737], [8.543, 11.057, 4.932], [6.719, 5.107, 1.135], [3.957, 4.289, 11.067], [1.688, 2.331, 11.166], [1.855, 10.466, 3.026], [10.032, 0.626, 1.489], [7.397, 6.863, 9.63], [2.748, 8.802, 5.448], [0.116, 9.481, 6.761], [10.131, 0.564, 8.839], [8.379, 10.133, 10.845], [6.817, 0.398, 7.424], [1.064, 6.007, 0.284], [10.362, 8.909, 2.601]], "La": [[5.96, 10.909, 1.963], [3.07, 7.219, 8.764], [0.543, 1.298, 5.785], [0.666, 9.494, 10.969], [3.304, 11.165, 8.016], [8.239, 7.154, 5.023], [1.202, 3.508, 2.969], [7.809, 3.852, 7.495], [6.306, 1.568, 10.468], [4.062, 7.318, 1.691], [7.648, 2.822, 3.878], [4.026, 1.32, 4.702], [9.74, 3.733, 11.0], [10.971, 6.31, 8.047], [4.626, 5.462, 5.125]], "N": [[3.407, 9.579, 9.972], [8.86, 9.04, 1.18], [2.972, 3.124, 1.137], [8.333, 10.927, 8.797], [0.012, 10.592, 1.908], [5.942, 7.588, 5.17], [3.756, 10.143, 4.119], [3.12, 2.955, 9.72], [0.906, 8.967, 4.121], [10.016, 8.119, 6.765], [4.278, 8.985, 6.845], [4.999, 5.092, 2.126], [6.56, 6.841, 0.153], [3.098, 6.1, 11.04], [7.488, 7.116, 7.527], [7.38, 9.969, 6.349]], "O": [[5.978, 3.894, 10.997], [9.182, 0.878, 3.31], [8.373, 4.002, 1.673], [1.819, 10.645, 6.232], [10.201, 11.163, 6.394], [6.466, 2.209, 8.307], [1.632, 5.193, 7.861], [6.424, 9.84, 11.071], [9.114, 9.333, 4.106], [1.492, 8.006, 7.05], [0.675, 4.121, 10.553], [10.747, 5.17, 1.355], [1.81, 1.021, 3.706], [4.614, 0.547, 0.308], [8.724, 8.33, 9.756], [0.426, 1.893, 8.276], [2.962, 7.109, 4.293], [2.844, 9.857, 1.367], [6.66, 11.155, 4.105], [10.924, 2.872, 4.561], [3.365, 3.543, 3.975], [8.028, 0.563, 0.635], [0.612, 7.204, 10.061], [9.982, 4.58, 6.794], [7.953, 1.486, 6.011], [4.607, 6.1, 7.333], [9.12, 4.815, 4.137], [5.5, 11.1, 8.94], [0.62, 7.792, 1.443], [5.473, 2.16, 2.846], [10.244, 11.25, 10.777], [8.571, 5.232, 9.558], [6.602, 4.138, 5.458], [0.109, 10.217, 8.618], [2.652, 2.239, 6.629], [0.594, 5.305, 4.656], [5.071, 0.252, 6.392], [5.614, 7.975, 9.048], [5.97, 8.642, 2.257], [1.851, 0.37, 10.875], [9.182, 2.275, 9.286], [10.296, 6.971, 3.324], [11.245, 2.167, 1.021], [1.965, 5.716, 2.176], [7.894, 6.483, 2.412]]}}, "structure_relaxed_by_dft": {"cubic_cell_side_angstrom": 11.356, "positions_angstrom": {"Al": [[9.343, 5.568, 2.386], [5.23, 9.505, 9.818], [3.301, 10.757, 0.078], [5.66, 7.518, 7.169], [7.354, 8.034, 1.46], [10.488, 4.421, 5.128], [4.31, 3.413, 2.524]], "Hf": [[2.162, 3.242, 8.241], [5.598, 9.551, 5.187], [0.982, 6.824, 3.536], [8.531, 8.907, 7.7], [8.516, 11.018, 4.897], [6.669, 5.189, 1.118], [3.895, 4.434, 11.306], [1.723, 2.316, 11.212], [1.798, 10.425, 3.119], [10.001, 0.596, 1.433], [7.358, 6.883, 9.663], [2.807, 8.69, 5.447], [0.104, 9.412, 6.448], [10.235, 0.563, 8.845], [8.333, 10.199, 10.714], [6.834, 0.38, 7.438], [0.939, 6.051, 0.266], [10.285, 8.88, 2.571]], "La": [[6.339, 11.084, 1.934], [3.098, 7.194, 8.816], [0.67, 1.301, 5.941], [0.694, 9.475, 10.939], [3.285, 11.053, 8.005], [8.227, 6.963, 5.056], [1.24, 3.362, 3.073], [7.812, 3.894, 7.574], [5.895, 1.753, 10.41], [4.079, 7.551, 1.753], [7.712, 2.858, 3.895], [4.127, 1.187, 4.676], [9.695, 3.67, 10.962], [11.127, 6.314, 7.91], [4.635, 5.416, 5.162]], "N": [[3.401, 9.526, 10.055], [8.82, 9.2, 1.159], [2.958, 3.036, 1.263], [8.44, 10.923, 8.701], [11.332, 10.583, 1.992], [5.924, 7.509, 5.177], [3.721, 10.028, 4.111], [3.295, 2.936, 9.882], [0.832, 8.924, 4.256], [10.009, 8.047, 6.66], [4.295, 8.92, 6.853], [4.863, 5.092, 2.0], [6.5, 6.964, 0.194], [3.03, 6.222, 11.127], [7.481, 7.105, 7.556], [7.39, 9.935, 6.333]], "O": [[5.887, 4.085, 10.927], [8.897, 0.801, 3.133], [8.284, 4.035, 1.641], [1.896, 10.588, 6.177], [10.273, 11.11, 6.042], [6.434, 2.198, 8.288], [1.764, 5.122, 7.896], [6.44, 9.795, 11.06], [8.983, 9.263, 4.043], [1.487, 7.961, 7.016], [0.719, 4.109, 10.648], [10.407, 5.456, 0.979], [1.831, 0.993, 3.799], [4.625, 0.431, 0.481], [8.708, 8.349, 9.739], [0.661, 1.882, 8.409], [2.957, 7.05, 4.173], [2.701, 9.767, 1.413], [6.527, 11.169, 4.166], [10.888, 2.785, 4.698], [3.426, 3.489, 4.05], [8.027, 0.707, 0.397], [0.604, 7.244, 9.989], [9.828, 4.768, 6.683], [7.924, 1.447, 5.979], [4.628, 6.04, 7.366], [9.217, 4.754, 3.975], [5.507, 11.069, 8.968], [0.607, 7.807, 1.453], [5.584, 2.228, 2.86], [10.296, 11.25, 10.749], [8.386, 5.156, 9.64], [6.738, 4.333, 5.418], [0.111, 10.272, 8.385], [2.845, 2.15, 6.718], [0.605, 5.287, 4.758], [5.073, 0.176, 6.424], [5.58, 7.949, 9.059], [6.006, 8.799, 2.329], [1.877, 0.345, 10.938], [9.339, 2.369, 9.035], [10.276, 6.92, 3.276], [11.227, 2.165, 1.102], [1.629, 5.512, 2.169], [7.837, 6.555, 2.413]]}}, "run_times": ["melt and quench on the learned potential PET-MAD-S 1.6 (with VASP's single points, to correct its pressure), 6 runs (96 to 103 atoms): 8,322 to 11,858 s each on 4 vCPUs (AMD EPYC, Intel Xeon).", "r²SCAN+rVV10 relaxation in VASP, 6 runs (96 to 103 atoms): 861 to 6,516 s each on 16 vCPUs (AMD EPYC, Intel Xeon).", "r²SCAN response to a field in VASP, 4 runs (96 to 103 atoms): 2,026 to 4,281 s each on 16 vCPUs (AMD EPYC, Intel Xeon).", "r²SCAN+rVV10 force constants in VASP, 4 runs (96 to 103 atoms): 812 to 2,646 s each on 16 vCPUs (Intel Xeon).", "r²SCAN+rVV10 elastic constants in VASP, 6 runs (96 to 103 atoms): 2,037 to 4,847 s each on 16 vCPUs (AMD EPYC, Intel Xeon).", "HSE06 levels in VASP, 4 runs (96 to 103 atoms): 358 to 642 s each on 16 vCPUs (AMD EPYC, Intel Xeon).", "r²SCAN optical spectrum in VASP, 4 runs (96 to 103 atoms): 675 to 2,762 s each on 16 vCPUs (AMD EPYC, Intel Xeon)."]}